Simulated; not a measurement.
{"formula": "NaCdAs", "space_group": "Pnma", "property": "point defect", "of": {"defect": "As on Cd's site"}, "method": {"name": "HSE06 supercell at one k-point, with the atoms held where r²SCAN left them after a search in PBEsol, and corrected for its size", "program": "VASP 6.6.1, with our DFT code for the band gap and the permittivities, and pydefect 0.10.1 for the correction", "known_error": "This sort of defect wasn't checked systematically, but donors' levels deeper than 0.1 eV were 0.3 eV from measured ones on average, and anion vacancies' 0.5 eV; those tests had no host whose gap r²SCAN closes."}, "notes": ["Charges from +3 to −1 were calculated, in a supercell of 48 atoms whose images lie 11.1 Å apart. There, at one mean-value k-point, away from Γ, VASP relaxed 19 defect structures with PBEsol, and then, with r²SCAN, the best at each charge that the defect held. A relaxation stops, often at its first step in the second functional, once it is predicted to gain under 4 meV more in the first or 8 meV in the second, and that gain is counted. One that runs out of steps may have up to 50 meV left. The size correction (after Kumagai and Oba) uses a static permittivity of 22, from our DFT code's perturbation theory with r²SCAN. That functional gives this crystal a direct gap of only 0.09 eV, so the permittivity is a rough one, from a coarse k-mesh that avoids the points of high symmetry.", "A shallow level's depth isn't the hybrid's own, since the model takes its mass and permittivity from the study in r²SCAN."], "caution": "Some of these results are doubtful; see the notes after them.", "structure": {"cell": {"a": 7.549, "b": 4.461, "c": 8.071}, "sites": [["Na", "4c", 0.018, 0.25, 0.1741], ["Cd", "4c", 0.1507, 0.25, 0.5749], ["As", "4c", 0.2782, 0.25, 0.8912]], "relaxed_in": "r²SCAN", "starting_structure": "a measured one from the Crystallography Open Database"}, "values": {"host_band_gap_eV": 0.23, "stable_charges": [1, 0], "transition_levels": [{"charges": "+1/0", "above_valence_band_eV": 0.23, "below_conduction_band_eV": 0.0, "kind": "shallow donor"}]}, "ground_state": {"method": "r²SCAN", "program": "our DFT code", "energy_above_hull_meV_per_atom": 0, "magnetic_order": "none"}, "notes_on_the_results": {"notes": ["VASP then ran HSE06 on three of the defect's structures and on the perfect cell, with the atoms held. Those are the states that were stable in r²SCAN or might become so, and the hybrid hasn't tested any other charge. The valence-band top is the perfect cell's highest level, moved by r²SCAN's step from its k-point to the true top, and the gap of 0.2 eV is HSE06's by our DFT code.", "As the Fermi level rises through the gap, the defect's charge goes from +1 to 0. (+1/0) is shallow: no deeper state of its electron was found, and a hydrogen-like model with a calculated band mass of 0.056 free-electron masses binds it by under 0.01 eV. No negative state was found to be stable in the gap.", "Counting from the valence-band top, the study from r²SCAN's energies, in the same gap, has (+1/0) shallow, under 0.01 eV from the conduction-band bottom by a hydrogen-like model.", "At a charge of +1, it has 4 As at 2.59 to 2.85 Å and 2 Na at 3.26 to 3.32 Å, where Cd had 4 As at 2.73 to 2.82 Å and 2 Na at 3.27 Å.", "With so narrow a gap in r²SCAN the bands are far from parabolic, so the band mass is rough, and so is a shallow level's depth. Only the nearest neighbours are listed, so longer bonds may be left out.", "The remaining notes are on the crystal's structure and ground state.", "Learned potentials relaxed some other structures of this formula and put them higher, and DFT didn't calculate them, so one may still be lower.", "In r²SCAN, a gap as narrow as this crystal's is often half the real one, or less."]}, "run_times": {"this_property": ["Our DFT code, r²SCAN single point (12 atoms, 45 k-points): 13 s on 4 vCPUs (AMD EPYC).", "Our DFT code, HSE06 single point (12 atoms, 54 k-points): 41 s on 16 vCPUs (AMD EPYC).", "Our DFT code, HSE06 single point with band energies, 2 runs (12 atoms, 54 k-points, bands at 4 k-points): 80 to 98 s each on 16 vCPUs (AMD EPYC).", "Our DFT code, r²SCAN single point with band energies (12 atoms, 72 k-points, bands at 4 k-points): 19 s on 4 vCPUs (Intel Xeon).", "Our DFT code, r²SCAN DFPT permittivity and Born charges with their ground state (12 atoms, 45 k-points): 3.4 min on 16 vCPUs (AMD EPYC).", "Our DFT code, r²SCAN DFPT Γ-point phonons with their ground state (12 atoms, 45 k-points): 11 min on 16 vCPUs (AMD EPYC).", "pydefect, finite-size charge corrections, 22 runs: 2 to 4 s each on 4 vCPUs, summing to 53 s.", "Its runs, timed or not, include those on the perfect crystal, and the semilocal search for the defect's structures."]}}